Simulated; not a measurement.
{"formula": "PtSi3As2", "space_group": "P1", "property": "lattice thermal conductivity", "of": {"temperature_K": 600}, "method": {"name": "the phonons' Boltzmann equation with three-phonon, four-phonon and isotope scattering, and wave-like tunnelling between branches, on forces from r²SCAN", "program": "The DFT code, phono3py 4.13 and FourPhonon 1.3, with our own scripts for the force constants", "known_error": "In our test of r²SCAN near 300 K on 44 crystals that are bonded in three dimensions, it lay typically 13% above single crystals' measured values and 50% above polycrystals', and one in ten was off by a factor of 2."}, "notes": ["The conductivity is a mean over directions, for the perfect lattice as it is at 0 K, whether or not that survives to this temperature.", "The force constants were fitted to the forces in 296 randomly displaced supercells, with Born charges found by perturbation theory with r²SCAN.", "The strongest bonds set the cubic forces' share, which says little of a loosely held atom.", "The carriers' medians are weighted by the heat that each mode carries, and that of the free path needn't be the product of the other two. These medians follow whichever modes still carry the heat, so more scattering can raise them.", "Branches are counted from the lowest at each wavevector.", "The phonons' mesh has 693 wavevectors, and a listed mode's share of the heat is that of all its equivalent wavevectors together. The modes nearest Γ also stand for the longer waves that the mesh misses, so their shares, and those of the lowest frequencies, depend on the mesh.", "Tunnelling between branches is in the conductivity, and is left out of the shares of the heat and of the medians.", "The grains' walls are taken to scatter every phonon. The values by axis within one grain include tunnelling.", "The crystal is taken as perfectly ordered, and any mixing of its elements on one kind of site, as in a solid solution, would usually lower the conductivity, and greatly if their masses differ widely.", "An element's sites are numbered in the order in which the structure lists them.", "Wavevectors q are in the reciprocal axes of the conventional cell.", "The values leave out spin–orbit coupling."], "structure": {"cell": {"a": 4.981, "b": 5.672, "c": 8.334, "alpha": 91.86, "beta": 93.25, "gamma": 108.06}, "sites": [["Pt", "1a", 0, 0, 0], ["Pt", "1a", 0.1417, 0.277, 0.428], ["Si", "1a", 0.1945, 0.7468, 0.8361], ["Si", "1a", 0.3239, 0.0518, 0.2341], ["Si", "1a", 0.4845, 0.312, 0.6563], ["Si", "1a", 0.7251, 0.6182, 0.102], ["Si", "1a", 0.8125, 0.2491, 0.1872], ["Si", "1a", 0.8188, 0.9044, 0.5021], ["As", "1a", 0.3373, 0.4081, 0.9124], ["As", "1a", 0.4394, 0.6853, 0.3144], ["As", "1a", 0.6402, 0.9866, 0.7515], ["As", "1a", 0.9402, 0.5613, 0.5942]], "relaxed_in": "r²SCAN", "starting_structure": "a calculated one from the Alexandria database"}, "values": {"conductivity_W_per_m_K": 11, "conductivity_by_axis_W_per_m_K": {"a": 11, "b": 12, "c": 11}, "principal_conductivities_W_per_m_K": [9.9, 11, 12], "isotopically_pure_conductivity_W_per_m_K": 11, "conductivity_in_100_nm_grains_W_per_m_K": 5.4, "conductivity_by_axis_within_one_100_nm_grain_W_per_m_K": {"a": 5.3, "b": 5.7, "c": 5.3}, "frequency_below_which_heat_is_carried_in_100_nm_grains_cm-1": {"50%": 75, "90%": 119}, "percent_of_heat_by_the_lowest_three_branches_in_100_nm_grains": 74, "lattice_thermal_diffusivity_mm2_per_s": 5.2, "isochoric_heat_capacity_MJ_per_m3_K": 2.14, "heat_carriers": {"median_free_path_nm": 100, "median_speed_km_per_s": 2.9, "median_lifetime_ps": 31, "percent_of_heat_capacity_that_carries_half_the_heat": 0.94}, "frequency_below_which_heat_is_carried_cm-1": {"50%": 60, "90%": 102}, "percent_of_heat_by_frequency_cm-1": {"0 to 20": 2, "20 to 40": 23, "40 to 60": 25, "60 to 80": 25, "80 to 100": 14, "100 to 120": 6, "120 to 140": 3, "over 140": 2}, "percent_of_heat_by_branch": {"1": 41, "2": 23, "3": 21, "4": 5, "5": 3, "6": 1, "7 to 36": 5}, "modes_that_carry_the_most_heat": [{"branch": 1, "at": "q = (0, 1/9, 0)", "equivalent_wavevectors": 2, "frequency_cm-1": 22, "speed_km_per_s": 3.3, "lifetime_ps": 200, "percent_of_heat": 2.1}, {"branch": 1, "at": "q = (0, 0, 1/7)", "equivalent_wavevectors": 2, "frequency_cm-1": 20, "speed_km_per_s": 4.0, "lifetime_ps": 160, "percent_of_heat": 2.0}, {"branch": 1, "at": "q = (1/11, 0, 0)", "equivalent_wavevectors": 2, "frequency_cm-1": 21, "speed_km_per_s": 4.2, "lifetime_ps": 100, "percent_of_heat": 1.6}, {"branch": 3, "at": "q = (1/11, 0, 0)", "equivalent_wavevectors": 2, "frequency_cm-1": 35, "speed_km_per_s": 5.4, "lifetime_ps": 60, "percent_of_heat": 1.6}, {"branch": 3, "at": "q = (0, 0, 1/7)", "equivalent_wavevectors": 2, "frequency_cm-1": 32, "speed_km_per_s": 5.5, "lifetime_ps": 60, "percent_of_heat": 1.5}, {"branch": 1, "at": "q = (1/11, 0, −1/7)", "equivalent_wavevectors": 2, "frequency_cm-1": 23, "speed_km_per_s": 2.7, "lifetime_ps": 240, "percent_of_heat": 1.4}, {"branch": 3, "at": "q = (0, 1/9, 0)", "equivalent_wavevectors": 2, "frequency_cm-1": 41, "speed_km_per_s": 5.9, "lifetime_ps": 39, "percent_of_heat": 1.3}, {"branch": 1, "at": "q = (−1/11, 1/9, 1/7)", "equivalent_wavevectors": 2, "frequency_cm-1": 25, "speed_km_per_s": 2.7, "lifetime_ps": 210, "percent_of_heat": 1.2}], "heat_capacity_weighted_anharmonic_linewidth_percent_of_frequency": 0.75, "cubic_forces_at_classical_thermal_displacements_percent_of_harmonic": 19, "four_phonon_percent_of_heat_carrying_phonons_scattering": 6, "tunnelling_percent_of_conductivity": 1}, "ground_state": {"method": "r²SCAN", "program": "dft", "energy_above_hull_meV_per_atom": 0, "magnetic_order": "none"}, "notes_on_the_results": {"notes": ["The direction of the lowest principal value lies 44° from the normal to a and b.", "The conductivity would be 7% higher without four-phonon scattering, and unchanged in the relaxation-time approximation.", "Our own correction for the longest sound waves, which phono3py's mesh samples poorly, gives 12% of the conductivity.", "By the fitted force constants, the lowest optical mode at Γ is 103 cm⁻¹, with 73% of its kinetic energy on Pt (38% on Pt1 and 35% on Pt2) and 19% on As; and the lowest mode of the waves that double the cell, at q = (0, 0, 1/2), is 63 cm⁻¹, with 53% of its kinetic energy on Pt (48% on Pt2), 29% on As (14% on As2) and 18% on Si. A mode can be low because its atoms are heavy, so these shares needn't show which atom is held most loosely.", "A separate calculation of its harmonic spectrum, by frozen waves, found no imaginary mode at its own wavevectors.", "The remaining notes are on the crystal's structure and ground state.", "At its size, the gap in r²SCAN is typically 20 to 40% too narrow, by our tests, and can be under half the real one."]}, "run_times": {"this_property": ["Drawing of randomly displaced supercells: 4 s on 4 vCPUs (AMD EPYC).", "r²SCAN single point, 234 runs: from 5 s (36 atoms, 12 k-points) to 43 s (60 atoms, 18 k-points) on 16 vCPUs, summing to 52 min.", "r²SCAN single point, 66 runs: from 28 s (36 atoms, 2×2×2 k-mesh) to 47 s (48 atoms, 6 k-points) on 4 vCPUs (Intel Xeon), summing to 39 min.", "r²SCAN DFPT permittivity and Born charges with their ground state (12 atoms, 120 k-points, further k-points of its own for the field's response): 2.5 min on 16 vCPUs (AMD EPYC).", "phono3py and FourPhonon, phonon Boltzmann transport with three-phonon scattering and randomly sampled four-phonon processes, after a fit of force constants to given forces (12 atoms, 693 three-phonon q-points): 20 min on 16 vCPUs (AMD EPYC).", "Together these used 23 vCPU-hours."]}}